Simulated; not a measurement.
{"formula": "NbVB4", "space_group": "P6/mmm", "property": "optical response and colour of a metal", "method": {"name": "r²SCAN", "program": "dft", "known_error": "In our tests on 21 metals, its reflectance near 633 nm missed the measured one by 4 percentage points in the median, but by 19 to 28 in copper, TiN and AuAl₂, and in an earlier test by 38 in VN."}, "notes": ["The spectrum is that of independent particles, without local fields or spin–orbit coupling. The free electrons' damping isn't calculated, but taken as 0.1 eV. The transitions between bands are smeared by 0.1 eV, and their lifetimes, which would smooth peaks and dips, are left out.", "A reflectance is a flat surface's at normal incidence, and the colour is that of its mirror reflection in daylight. They and ε are means over polarisations. The film is free-standing and has that mean ε, and the sunlight is AM1.5G. The sphere is far smaller than the wavelength, and a value for a range is a mean over photon energy.", "The lowest plasmon is taken as the first energy at which ε₁ rises through zero with an ε₂ under 2, or under 5 if that zero is sharp."], "structure": {"cell": {"a": 3.05, "c": 6.332}, "sites": [["Nb", "1a", 0, 0, 0], ["V", "1b", 0, 0, 0.5], ["B", "4h", "1/3", "2/3", 0.2649]], "relaxed_in": "r²SCAN", "starting_structure": "a calculated one from the Materials Project"}, "values": {"unscreened_plasma_energy_of_free_electrons_eV": 6.6, "least_unscreened_plasma_energy_over_polarisations_eV": 6.49, "polarisation_of_plasmon_and_onset": "none, as they are those of the mean ε", "lowest_plasmon_eV": null, "interband_onset_eV": null, "reflectance_percent": {"450 nm": 49, "550 nm": 58, "633 nm": 68, "650 nm": 70}, "permittivity_at_633_nm": {"ε1": -12, "ε2": 14}, "interband_ε2": {"0.5 eV": 61, "0.75 eV": 74, "1 eV": 54, "1.25 eV": 38, "1.5 eV": 27, "2 eV": 13, "3 eV": 9.1, "5 eV": 9.1}, "plasmonic_quality_−ε1/ε2_at_633_nm": 0.84, "colour_CIELAB": {"L*": 81, "a*": 3, "b*": 10, "C*": 10}, "sunlight_absorbed_by_an_opaque_piece_percent": 31, "daylight_through_a_10_nm_film_percent": 30, "width_of_hyperbolic_range_eV": 0.0, "absorption_of_a_small_sphere_in_water_um2_per_um3": {"400 to 700 nm": 21, "700 to 1350 nm": 3.0}, "mean_interband_ε2_from_800_to_2500_nm": 51}, "ground_state": {"method": "r²SCAN", "program": "dft", "energy_above_hull_meV_per_atom": 15, "magnetic_order": "none"}, "notes_on_the_results": {"notes": ["The free electrons' plasma energy is 6.60 eV (6.7 across c and 6.5 along c). The mean ε₁ first rises through zero at 3.10 eV, but with an ε₂ of 9.1 that is too damped to count as a plasmon. The mean ε has no plasmon up to 24 eV.", "Up to 8 eV, the mean ε₂ of the transitions between bands has a local peak of 74 at 0.8 eV. It is already over 1 at 0.3 eV, the lowest energy that is looked at, so no onset is given.", "At 633 nm, depending on the polarisation, it reflects 66% across c and 73% along c, a contrast of 7 points.", "The absorption of a small sphere of it in water has no strong, clear peak between 0.5 and 5 eV, but rises to 43 μm² per μm³ by 5 eV. The sphere's plasmon needs ε₁ near −3.5 and a small ε₂.", "From 5.20 eV to 6.44 eV, ε₁ is negative for one polarisation and positive for another, and that is the widest of several such stretches. But to count as hyperbolic it has to be larger in size than ε₂ in both, and no such range is 0.05 eV wide. Within that stretch it comes nearest at 5.80 eV, where ε is 3.6 + 9.2i across c and −1.9 + 8.9i along c."]}, "run_times": {"this_property": ["r²SCAN single point with independent-particle optics (6 atoms, 1,372 k-points, 51 bands, k·p interpolation between the k-points): 36 s on 4 vCPUs (AMD EPYC)."]}}